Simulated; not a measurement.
{"material": "amorphous SiO₂/largely crystalline HfO₂ with an oxide layer of 75% Ba and 25% Ag", "family": "dipole layers between amorphous silica and largely crystalline hafnia", "design": {"dopant": "Ba", "codopant": "Ag", "share": 25}, "added_cations_1e14_per_cm2": {"Ag": 1.81, "Ba": 5.44}, "method": "Learned potentials made this structure. NEP89 quenched the two films, and PET-MAD relaxed them, and then, with every mass set to 25 u, melted the middle of the stack at 5000 K, held it at 3200 K for 4.5 ps, cooled it to 1400 K in 9 ps and then to 100 K, and relaxed it. r²SCAN at 500 eV (PAW, Γ point, dipole correction) then relaxed it for up to 12 steps, towards 0.12 eV/Å. Atoms tagged 0 stayed where the potentials put them, and those tagged 2 moved as one body. The undoped stacks' and crystalline oxides' values were calculated beforehand in the DFT code, with the same PAW files. A threshold shift is the vacuum step of a blank, which is the same stack with a layer of HfO₂, less this stack's.", "check_against_measurements": "This method missed its check: for six elements, differences between mean shifts were 0.32 V off, where 0.25 was allowed and predicting no change gives 0.44. That supports a large change's direction, and not its size. The other quantities are unchecked. No measured shift was compared for Ag. No measured shift was compared for Ba.", "limits": "There is no silicon channel, gate metal or fixed charge, and the layer was put at the interface by hand. The potentials have no explicit long-range electrostatics. PET-MAD's energies favour large dipoles more than r²SCAN's do, so it probably exaggerates differences between layers. The slab's free faces can set its gap. The melt's height is fixed by an assumed volume for each oxide, which the added thickness mostly repeats.", "note": "This is one small glass. Its step scatters from glass to glass by 0.6 to 1.2 V, depending on the layer, so only the mean of many is a prediction. A state's shares are as the DFT code divides it among the atoms, and another division would give other shares.", "zero_of_the_shifts": "The blank only adds HfO₂ to HfO₂, which should shift nothing, yet its vacuum step lies 0.26 ± 0.05 V from that of the stack with no layer, for an unknown cause. So the zero of these shifts is unsure by about that much, and those from the blank were mostly more negative than the measured ones.", "threshold_shift_of_all_cells_V": {"mean": -1.365, "standard_error": 0.095, "cells": 126, "mean_from_the_stack_with_no_layer": -1.102}, "r2SCAN": {"vacuum_step_hafnia_less_silica_eV": 0.123, "slab_gap_eV": 2.665, "highest_filled_state_shares": {"O": 0.51, "Si": 0.03, "Hf": 0.0, "Ba": 0.0, "Ag": 0.46}, "lowest_empty_state_shares": {"O": 0.51, "Si": 0.11, "Hf": 0.0, "Ba": 0.01, "Ag": 0.38}, "threshold_shift_V": -1.8, "largest_force_left_eV_per_angstrom": 0.097, "dopants": {"Ag": {"effective_coordination_number": 4.49, "oxygen_bond_angstrom": 2.462, "share_of_its_oxygens_on_Si": 1.0, "share_of_its_oxygens_on_Hf": 0.0}, "Ba": {"effective_coordination_number": 5.73, "oxygen_bond_angstrom": 2.741, "share_of_its_oxygens_on_Si": 0.48, "share_of_its_oxygens_on_Hf": 0.55}}, "Si_O_Si_bridges": 44, "oxygens_on_one_Si": 8, "O_O_bonds": 0}, "structure_from_the_learned_potentials": {"cell_angstrom": [10.5, 10.5, 29.0], "elements": "O O O O Si O O Si Si Si O O Si O O O O Si Si O O O O O Si Si O Si O O O O O Si Si Si O Si Si Si Si O O O O O O Si O O O O O O O O O O Si Si Si O O Si O O Si O O O Si O O O Hf O O Hf O O O Hf O O Hf O Hf Hf O O O O Hf Hf Hf O O O Hf Hf O O O O O O O Hf Hf Hf Hf O O Hf Hf O O O O Hf O O Hf Hf O Hf O Hf O O O Hf O O O O O O Hf O O O O O Ba O O Ag Ba O Ba Ag Ba O O O Ba Ba O", "tags": "010010111110011101101110100110101000000001110010011010100001000001101110212112121222212221121112211222222211111112221111121121121212121222221211111111111111111", "positions_angstrom": [[6.782, 2.084, 7.286], [9.348, 8.462, 10.416], [2.41, 1.189, 8.083], [6.141, 0.869, 5.046], [1.243, 5.449, 11.913], [6.708, 7.78, 6.315], [4.685, 7.729, 11.787], [7.972, 9.169, 13.745], [10.157, 5.131, 9.564], [6.153, 8.419, 11.635], [1.392, 1.618, 10.42], [4.824, 8.987, 5.167], [7.979, 6.825, 6.733], [5.066, 2.075, 11.736], [4.436, 6.055, 9.925], [0.838, 5.886, 10.372], [10.348, 5.186, 7.968], [2.31, 0.579, 9.61], [8.362, 7.464, 9.673], [9.706, 1.882, 7.689], [0.74, 9.73, 11.752], [6.851, 7.826, 10.258], [8.756, 5.91, 10.026], [5.014, 4.557, 7.483], [5.613, 2.735, 10.323], [10.426, 5.354, 6.353], [1.465, 5.712, 5.901], [0.485, 2.751, 11.224], [2.052, 9.462, 9.159], [2.702, 5.34, 8.178], [10.137, 3.605, 10.073], [10.083, 3.88, 5.796], [9.977, 2.365, 12.372], [9.359, 0.531, 8.523], [7.016, 2.098, 5.673], [4.957, 0.007, 5.774], [5.346, 5.989, 5.225], [6.513, 0.741, 8.143], [1.21, 9.049, 7.806], [5.143, 7.518, 5.834], [9.977, 2.309, 6.142], [5.84, 9.998, 11.592], [8.967, 8.372, 14.704], [1.613, 3.828, 11.829], [9.336, 6.486, 5.857], [7.905, 10.429, 8.162], [3.651, 0.277, 10.463], [2.366, 6.455, 7.052], [0.948, 1.643, 5.807], [7.046, 8.007, 12.93], [5.971, 1.328, 9.522], [7.331, 5.355, 6.922], [0.132, 5.832, 12.976], [8.602, 1.874, 5.333], [4.319, 3.512, 9.648], [1.222, 7.476, 7.597], [6.362, 3.542, 5.273], [3.753, 7.246, 6.698], [2.174, 0.802, 6.487], [4.274, 6.129, 11.615], [5.979, 4.816, 6.203], [10.334, 9.829, 8.082], [5.356, 10.391, 7.372], [4.13, 4.898, 8.8], [1.809, 9.721, 6.459], [2.715, 6.172, 12.116], [4.552, 0.52, 11.827], [3.577, 0.885, 5.667], [9.424, 0.55, 10.15], [6.913, 3.567, 10.623], [9.771, 9.811, 11.255], [8.545, 7.534, 8.052], [7.672, 5.546, 22.127], [6.965, 9.877, 17.346], [2.42, 6.665, 22.424], [7.588, 4.729, 15.563], [9.328, 1.524, 20.394], [9.422, 1.414, 22.425], [9.744, 3.916, 19.537], [7.67, 8.072, 21.935], [2.421, 7.194, 15.755], [4.17, 4.082, 23.524], [4.162, 2.825, 21.941], [5.92, 8.038, 23.887], [2.42, 1.416, 22.425], [3.92, 7.193, 17.904], [5.922, 6.664, 22.419], [4.169, 9.331, 23.522], [2.423, 5.231, 23.954], [7.86, 7.039, 17.703], [1.509, 9.888, 15.756], [0.667, 8.072, 21.938], [5.668, 0.311, 16.154], [7.957, 2.932, 19.798], [4.188, 0.594, 19.616], [5.923, 5.23, 23.947], [0.668, 2.822, 21.943], [1.04, 5.798, 17.732], [2.834, 5.532, 16.783], [5.921, 1.414, 22.424], [9.421, 2.787, 23.895], [2.418, 8.039, 23.893], [5.92, 10.478, 23.95], [2.421, 10.48, 23.951], [4.17, 0.299, 22.132], [7.67, 2.822, 21.94], [1.867, 3.897, 19.402], [0.716, 2.358, 19.809], [7.678, 6.33, 19.404], [0.472, 9.473, 19.628], [0.79, 5.533, 19.615], [5.158, 5.16, 12.481], [5.495, 9.459, 19.709], [0.67, 9.327, 23.522], [7.671, 9.326, 23.52], [9.421, 10.477, 23.952], [0.591, 0.694, 18.664], [4.622, 1.038, 17.814], [2.14, 4.394, 15.45], [6.454, 3.757, 16.747], [5.883, 6.765, 20.233], [7.671, 0.297, 22.133], [2.557, 8.822, 16.96], [4.142, 7.79, 19.753], [9.42, 8.035, 23.89], [7.265, 10.426, 19.21], [7.072, 4.468, 18.78], [7.672, 4.08, 23.52], [6.1, 1.445, 20.266], [9.419, 5.229, 23.949], [8.988, 9.478, 19.484], [0.671, 4.079, 23.527], [9.519, 6.527, 20.252], [5.919, 2.79, 23.892], [4.319, 9.388, 16.015], [0.671, 0.296, 22.132], [0.672, 5.544, 22.134], [2.419, 2.789, 23.897], [9.422, 6.663, 22.42], [4.162, 8.074, 21.938], [7.695, 1.8, 18.2], [4.17, 5.548, 22.132], [5.824, 2.255, 15.6], [0.717, 8.489, 18.031], [2.224, 8.845, 13.492], [2.464, 1.396, 20.369], [6.978, 10.11, 14.611], [4.124, 8.419, 9.286], [10.067, 6.113, 15.605], [8.668, 9.994, 12.488], [7.898, 4.817, 12.587], [7.922, 1.751, 11.752], [6.074, 7.3, 16.005], [4.834, 4.852, 16.595], [3.804, 0.384, 13.201], [2.919, 9.442, 19.222], [9.658, 10.235, 16.51], [3.683, 3.187, 13.924], [2.382, 6.726, 20.291]]}, "structure_after_r2SCAN": {"cell_angstrom": [10.5, 10.5, 29.0], "elements": "O O O O Si O O Si Si Si O O Si O O O O Si Si O O O O O Si Si O Si O O O O O Si Si Si O Si Si Si Si O O O O O O Si O O O O O O O O O O Si Si Si O O Si O O Si O O O Si O O O Hf O O Hf O O O Hf O O Hf O Hf Hf O O O O Hf Hf Hf O O O Hf Hf O O O O O O O Hf Hf Hf Hf O O Hf Hf O O O O Hf O O Hf Hf O Hf O Hf O O O Hf O O O O O O Hf O O O O O Ba O O Ag Ba O Ba Ag Ba O O O Ba Ba O", "tags": "010010111110011101101110100110101000000001110010011010100001000001101110212112121222212221121112211222222211111112221111121121121212121222221211111111111111111", "positions_angstrom": [[6.782, 2.084, 7.286], [9.474, 8.478, 10.345], [2.41, 1.189, 8.083], [6.141, 0.869, 5.046], [1.372, 5.457, 11.861], [6.708, 7.78, 6.315], [4.831, 7.707, 11.8], [8.224, 9.202, 13.634], [10.226, 5.136, 9.571], [6.278, 8.432, 11.624], [1.479, 1.686, 10.38], [4.824, 8.987, 5.167], [7.979, 6.825, 6.733], [5.12, 2.066, 11.703], [4.5, 6.074, 9.887], [0.951, 5.882, 10.315], [10.348, 5.186, 7.968], [2.33, 0.556, 9.622], [8.446, 7.474, 9.669], [9.706, 1.882, 7.689], [0.938, 9.835, 11.48], [6.951, 7.832, 10.25], [8.848, 5.934, 10.041], [5.014, 4.557, 7.483], [5.66, 2.752, 10.308], [10.426, 5.354, 6.353], [1.465, 5.712, 5.901], [0.583, 2.767, 11.242], [2.101, 9.449, 9.114], [2.702, 5.34, 8.178], [10.184, 3.63, 10.129], [10.083, 3.88, 5.796], [10.111, 2.332, 12.404], [9.359, 0.531, 8.523], [7.016, 2.098, 5.673], [4.957, 0.007, 5.774], [5.346, 5.989, 5.225], [6.513, 0.741, 8.143], [1.21, 9.049, 7.806], [5.143, 7.518, 5.834], [9.977, 2.309, 6.142], [5.946, 10.0, 11.514], [9.272, 8.446, 14.552], [1.721, 3.844, 11.802], [9.336, 6.486, 5.857], [7.905, 10.429, 8.162], [3.7, 0.24, 10.431], [2.366, 6.455, 7.052], [0.948, 1.643, 5.807], [7.226, 8.05, 12.887], [5.962, 1.335, 9.503], [7.331, 5.355, 6.922], [0.25, 5.868, 12.896], [8.602, 1.874, 5.333], [4.347, 3.529, 9.66], [1.222, 7.476, 7.597], [6.362, 3.542, 5.273], [3.753, 7.246, 6.698], [2.174, 0.802, 6.487], [4.398, 6.116, 11.586], [5.979, 4.816, 6.203], [10.334, 9.829, 8.082], [5.356, 10.391, 7.372], [4.13, 4.898, 8.8], [1.809, 9.721, 6.459], [2.834, 6.19, 12.044], [4.641, 0.501, 11.768], [3.577, 0.885, 5.667], [9.464, 0.609, 10.123], [6.995, 3.535, 10.575], [9.921, 9.847, 11.133], [8.545, 7.534, 8.052], [8.091, 5.619, 21.804], [7.361, 9.895, 17.129], [2.839, 6.738, 22.101], [7.839, 4.831, 15.283], [9.738, 1.581, 20.069], [9.841, 1.486, 22.102], [10.127, 3.989, 19.223], [8.089, 8.145, 21.612], [2.788, 7.284, 15.483], [4.589, 4.154, 23.201], [4.581, 2.898, 21.618], [6.339, 8.11, 23.564], [2.839, 1.489, 22.102], [4.306, 7.252, 17.608], [6.341, 6.736, 22.096], [4.588, 9.403, 23.199], [2.842, 5.304, 23.631], [8.275, 7.026, 17.426], [1.873, 9.973, 15.495], [1.086, 8.144, 21.615], [6.058, 0.4, 15.998], [8.347, 2.959, 19.472], [4.595, 0.682, 19.347], [6.342, 5.302, 23.624], [1.087, 2.895, 21.62], [1.392, 5.945, 17.502], [3.146, 5.62, 16.53], [6.34, 1.487, 22.101], [9.84, 2.859, 23.572], [2.837, 8.111, 23.57], [6.339, 10.551, 23.627], [2.84, 10.553, 23.628], [4.589, 0.372, 21.808], [8.089, 2.894, 21.616], [2.271, 3.97, 19.046], [1.125, 2.438, 19.477], [8.088, 6.33, 19.128], [0.899, 9.55, 19.351], [1.189, 5.599, 19.366], [5.278, 5.119, 12.413], [5.888, 9.536, 19.424], [1.089, 9.4, 23.199], [8.09, 9.399, 23.197], [9.84, 10.549, 23.629], [1.007, 0.77, 18.349], [4.998, 1.238, 17.57], [2.349, 4.475, 15.261], [6.754, 3.826, 16.485], [6.295, 6.831, 19.905], [8.09, 0.37, 21.81], [2.917, 8.908, 16.7], [4.552, 7.864, 19.451], [9.839, 8.108, 23.567], [7.696, 10.451, 18.978], [7.444, 4.488, 18.462], [8.091, 4.153, 23.197], [6.53, 1.518, 19.959], [9.838, 5.302, 23.626], [9.424, 9.531, 19.225], [1.09, 4.151, 23.204], [9.924, 6.597, 19.953], [6.338, 2.862, 23.569], [4.707, 9.5, 15.862], [1.09, 0.368, 21.809], [1.092, 5.617, 21.81], [2.838, 2.862, 23.574], [9.841, 6.736, 22.097], [4.581, 8.147, 21.614], [8.107, 1.81, 17.881], [4.588, 5.621, 21.809], [6.208, 2.318, 15.318], [1.097, 8.577, 17.754], [2.32, 8.811, 13.291], [2.86, 1.465, 20.052], [7.267, 10.208, 14.431], [4.159, 8.416, 9.341], [10.294, 6.178, 15.522], [8.874, 10.02, 12.374], [8.06, 4.81, 12.574], [8.012, 1.788, 11.795], [6.375, 7.383, 15.825], [5.106, 4.859, 16.304], [3.927, 0.321, 13.147], [3.328, 9.523, 18.92], [10.04, 10.455, 16.245], [3.89, 3.093, 13.938], [2.796, 6.8, 19.983]]}, "run_times": ["melt and quench of 2 cells with the learned potential PET-MAD, 64 runs (159 atoms): 2,078 to 5,082 s each on 4 vCPUs (AMD EPYC, Intel Xeon).", "r²SCAN relaxation, 126 runs (159 atoms): 127 to 819 s each on 16 vCPUs (AMD EPYC, Intel Xeon).", "HSE06 single point, 4 runs (159 atoms): 568 to 1,014 s each on 16 vCPUs (AMD EPYC, Intel Xeon)."]}